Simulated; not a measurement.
{"formula": "Ba2LaAsO6", "space_group": "Fm-3m", "property": "lattice thermal conductivity", "of": {"temperature_K": 600}, "method": {"name": "the phonons' Boltzmann equation with three-phonon, four-phonon and isotope scattering, and wave-like tunnelling between branches, on forces from r²SCAN", "program": "The DFT code, phono3py 4.13 and FourPhonon 1.3, with our own scripts for the force constants", "known_error": "In our test of r²SCAN near 300 K on 7 crystals with such strongly damped phonons, it was typically a factor of 1.4 from the measured value, and mostly too low."}, "notes": ["The crystal is taken as perfectly ordered, and any mixing of its elements on one kind of site, as in a solid solution, would usually lower the conductivity, and greatly if their masses differ widely.", "The conductivity is a mean over directions, for the perfect lattice as it is at 0 K, whether or not that survives to this temperature.", "The force constants were fitted to the forces in 52 randomly displaced supercells, with Born charges found by perturbation theory with r²SCAN.", "The strongest bonds set the cubic forces' share, which says little of a loosely held atom.", "The carriers' medians are weighted by the heat that each mode carries, and that of the free path needn't be the product of the other two. These medians follow whichever modes still carry the heat, so more scattering can raise them.", "Branches are counted from the lowest at each wavevector.", "The phonons' mesh has 729 wavevectors, and a listed mode's share of the heat is that of all its equivalent wavevectors together. The modes nearest Γ also stand for the longer waves that the mesh misses, so their shares, and those of the lowest frequencies, depend on the mesh. The four-phonon rates are sampled at random, so the lifetime and share of a mode that is scattered mostly that way can be far off.", "Tunnelling between branches is in the conductivity, and is left out of the shares of the heat and of the medians.", "Wavevectors q are in the reciprocal axes of the conventional cell.", "The remaining notes are on the crystal's structure and ground state.", "The gap in r²SCAN is typically 20 to 30% too narrow, by our tests."], "caution": "Some of these results are doubtful; see the notes after them.", "values": {"conductivity_W_per_m_K": 2.2, "isotopically_pure_conductivity_W_per_m_K": 2.2, "conductivity_in_100_nm_grains_W_per_m_K": 1.9, "frequency_below_which_heat_is_carried_in_100_nm_grains_cm-1": {"50%": 101, "90%": 290}, "percent_of_heat_by_the_lowest_three_branches_in_100_nm_grains": 45, "lattice_thermal_diffusivity_mm2_per_s": 0.82, "isochoric_heat_capacity_MJ_per_m3_K": 2.63, "heat_carriers": {"median_free_path_nm": 3.0, "median_speed_km_per_s": 2.6, "median_lifetime_ps": 1.7, "percent_of_heat_capacity_that_carries_half_the_heat": 2.8}, "frequency_below_which_heat_is_carried_cm-1": {"50%": 78, "90%": 241}, "percent_of_heat_by_frequency_cm-1": {"0 to 50": 29, "50 to 100": 26, "100 to 150": 21, "150 to 200": 11, "200 to 250": 3, "250 to 300": 2, "300 to 350": 1, "350 to 400": 0, "400 to 450": 2, "450 to 500": 2, "over 500": 4}, "percent_of_heat_by_branch": {"1": 14, "2": 16, "3": 21, "4": 1, "5": 1, "6": 2, "7 to 30": 44}, "modes_that_carry_the_most_heat": [{"branch": 3, "at": "q = (1/9, 1/9, 1/9)", "equivalent_wavevectors": 8, "frequency_cm-1": 42, "speed_km_per_s": 5.3, "lifetime_ps": 8.4, "percent_of_heat": 7.4}, {"branch": 3, "at": "q = (2/9, 0, 0)", "equivalent_wavevectors": 6, "frequency_cm-1": 53, "speed_km_per_s": 5.5, "lifetime_ps": 9.7, "percent_of_heat": 6.5}, {"branch": 1, "at": "q = (1/9, 1/9, 1/9)", "equivalent_wavevectors": 8, "frequency_cm-1": 26, "speed_km_per_s": 3.2, "lifetime_ps": 15, "percent_of_heat": 4.7}, {"branch": 2, "at": "q = (1/9, 1/9, 1/9)", "equivalent_wavevectors": 8, "frequency_cm-1": 26, "speed_km_per_s": 3.2, "lifetime_ps": 15, "percent_of_heat": 4.7}, {"branch": 3, "at": "q = (1/3, 1/9, 1/9)", "equivalent_wavevectors": 24, "frequency_cm-1": 78, "speed_km_per_s": 3.9, "lifetime_ps": 3.4, "percent_of_heat": 3.5}, {"branch": 3, "at": "q = (2/9, 2/9, 0)", "equivalent_wavevectors": 12, "frequency_cm-1": 67, "speed_km_per_s": 4.4, "lifetime_ps": 3.4, "percent_of_heat": 2.5}, {"branch": 2, "at": "q = (1/3, 1/9, 1/9)", "equivalent_wavevectors": 24, "frequency_cm-1": 43, "speed_km_per_s": 2.7, "lifetime_ps": 4.8, "percent_of_heat": 2.4}, {"branch": 2, "at": "q = (2/9, 2/9, 0)", "equivalent_wavevectors": 12, "frequency_cm-1": 42, "speed_km_per_s": 2.8, "lifetime_ps": 7.9, "percent_of_heat": 2.3}], "heat_capacity_weighted_anharmonic_linewidth_percent_of_frequency": 4.9, "that_linewidth_without_four_phonon_scattering_percent": 3.0, "cubic_forces_at_classical_thermal_displacements_percent_of_harmonic": 18, "four_phonon_percent_of_heat_carrying_phonons_scattering": 26, "tunnelling_percent_of_conductivity": 19}, "structure": {"cell": {"a": 8.411}, "sites": [["Ba", "8c", 0.25, 0.25, 0.25], ["La", "4a", 0, 0, 0], ["As", "4b", 0.5, 0.5, 0.5], ["O", "24e", 0.2793, 0, 0]], "relaxed_in": "r²SCAN", "starting_structure": "a calculated one from the Alexandria database"}, "ground_state": {"method": "r²SCAN", "program": "dft", "energy_above_hull_meV_per_atom": 78, "magnetic_order": "none"}, "notes_on_the_results": {"notes": ["The conductivity would be 47% higher without four-phonon scattering, and 1% lower in the relaxation-time approximation.", "Our own correction for the longest sound waves, which phono3py's mesh samples poorly, gives 10% of the conductivity.", "The grains' walls are taken to scatter every phonon. The conductivity in grains includes 0.41 W/(m K) of tunnelling, which was calculated again with the walls' scattering added to the modes' widths.", "Tunnelling isn't calculated again for the mean values without four-phonon scattering and with one isotope of each element, but is held at 0.41 W/(m K).", "By the fitted force constants, the lowest optical mode at Γ is 64 cm⁻¹, with 100% of its kinetic energy on O; and the lowest mode of the waves that double the cell, at X, is 71 cm⁻¹, moving the atoms mostly across the wavevector, with 58% of its kinetic energy on Ba and 33% on La. A mode can be low because its atoms are heavy, so these shares needn't show which atom is held most loosely.", "At 600 K its phonons are strongly damped. Heat then also shifts their frequencies, which is left out, and can change the value by a third or more.", "A separate calculation of its harmonic spectrum, by frozen waves, found no imaginary mode at its own wavevectors."]}, "run_times": {"this_property": ["Drawing of randomly displaced supercells: 1 s on 4 vCPUs (AMD EPYC).", "r²SCAN single point, 46 runs: from 8 s (30 atoms, 4 k-points) to 23 s (40 atoms, 2×2×2 k-mesh) on 4 vCPUs (AMD EPYC), summing to 11 min.", "r²SCAN single point, 10 runs (50 atoms): from 7 s to 11 s (both of those: 2×2×2 k-mesh) on 16 vCPUs (AMD EPYC), summing to 93 s.", "r²SCAN DFPT permittivity and Born charges with their ground state (10 atoms, 4×4×4 k-mesh, further k-points of its own for the field's response): 14 s on 4 vCPUs (AMD EPYC).", "phono3py and FourPhonon, phonon Boltzmann transport with three-phonon scattering and randomly sampled four-phonon processes, after a fit of force constants to given forces (10 atoms, 729 three-phonon q-points): 60 s on 16 vCPUs (AMD EPYC).", "Together these used 87 vCPU-minutes."]}}